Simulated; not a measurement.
{"series": "A molecule breaks one of a surface atom's bonds (the etchant: HF; the surface: amorphous SiO₂ with 4.1 OH per nm²; the site: 1; the bond: to *O (a back bond); the atom's end groups: (OH); the atom's bonds to the solid: 3)", "what_changes": "the proton's relay", "about": "These values are gathered from the members' own records, and the series may have further members that aren't given here. A pair of members is compared in the methods that have both. The methods disagree on it if two put it in opposite orders, each by more than any stated margin, and it's otherwise too close to tell if one is within that margin. Signs are counted likewise. A percentage is null where the mean size is within the margin. Agreement between methods doesn't show that they're right.", "quantities": [{"quantity": "the barrier from the lowest earlier minimum on the surface to the saddle, in eV", "methods_and_checks": ["Plane-wave PAW DFT on slabs in the DFT code, with no zero-point terms. A learned potential proposed the structures, r²SCAN+rVV10 converged them, and any other method is a single point on those. Where 17 saddles from the same search were set against experiments, mostly for small molecules on silicon and metals, r²SCAN+rVV10's energy from the gas was off by 0.38 eV on average (70% of their mean size), and too low in 16. Against seven measured activation energies of eliminations from silanes, halodisilanes and germanes in the gas, r²SCAN+rVV10 with zero-point terms was off by 0.18 eV on average (8%), and missed our mark on the changes between like reactions (0.28 eV off, or about 100% of their mean size). On those molecules ωB97M-V (7%) and CCSD(T) (5%) met our marks. The highest step of one atom's removal didn't predict the measured activation energies of eight whole etches of Si and SiO₂, and missed our mark. Three of those, all by halogens or their atoms, had a stage for which no path to a stable product was found, and the other five were off by 0.8 eV on average (about 80%). RPBE has no dispersion term, so can put a state that dispersion binds, as it does a large adsorbed molecule, far too high. The methods' agreement is therefore also counted without it. A value “on a cluster” is a hybrid's on the slab, corrected to the named method on a cluster that is cut from it, and so isn't independent of that hybrid's."], "members": [{"member": "HF", "note": "Only a part of the step has a saddle."}, {"member": "H₂O", "note": "Its own record lists a doubt.", "r²SCAN+rVV10": 0.91, "CCSD(T) on a cluster": 1.02, "HSE06-D3(BJ)": 1.12, "rev-vdW-DF2": 1.04, "RPBE": 1.44, "ωB97M-V": 0.97}, {"member": "NH₃", "note": "Its own record lists a doubt. In its adsorbed complex a proton is shared or has passed to a base.", "r²SCAN+rVV10": 0.82, "CCSD(T) on a cluster": 0.79, "HSE06-D3(BJ)": 0.93, "rev-vdW-DF2": 0.9, "RPBE": 1.1, "ωB97M-V": 0.77}, {"member": "a group of the surface", "note": "Its own record lists a doubt.", "r²SCAN+rVV10": 0.98, "CCSD(T) on a cluster": 1.12, "HSE06-D3(BJ)": 1.16, "rev-vdW-DF2": 1.02, "RPBE": 1.22, "ωB97M-V": 1.02}, {"member": "none", "note": "Its own record lists a doubt.", "r²SCAN+rVV10": 1.38, "CCSD(T) on a cluster": 1.47, "HSE06-D3(BJ)": 1.48, "rev-vdW-DF2": 1.39, "RPBE": 1.53, "ωB97M-V": 1.38}], "agreement": {"margin": 0.03, "all methods but CCSD(T) on a cluster and RPBE": {"on_each_member's_sign": {"agree": 4, "disagree": 0}, "on_each_pair's_order": {"agree": 5, "disagree": 0, "too_close_to_tell": 1}}, "all methods": {"on_each_member's_sign": {"agree": 4, "disagree": 0}, "on_each_pair's_order": {"agree": 5, "disagree": 1}}, "HSE06-D3(BJ) against r²SCAN+rVV10": {"on_each_member's_sign": {"agree": 4, "disagree": 0}, "on_each_pair's_order": {"agree": 6, "disagree": 0}, "mean_difference": 0.15, "mean_absolute_difference_as_percent_of_the_mean_size": 14.7, "mean_absolute_difference_in_changes_between_members_as_percent_of_their_mean_size": 22.9}, "rev-vdW-DF2 against r²SCAN+rVV10": {"on_each_member's_sign": {"agree": 4, "disagree": 0}, "on_each_pair's_order": {"agree": 5, "disagree": 0, "too_close_to_tell": 1}, "mean_difference": 0.065, "mean_absolute_difference_as_percent_of_the_mean_size": 6.4, "mean_absolute_difference_in_changes_between_members_as_percent_of_their_mean_size": 22.9}, "ωB97M-V against r²SCAN+rVV10": {"on_each_member's_sign": {"agree": 4, "disagree": 0}, "on_each_pair's_order": {"agree": 6, "disagree": 0}, "mean_difference": 0.0125, "mean_absolute_difference_as_percent_of_the_mean_size": 3.7, "mean_absolute_difference_in_changes_between_members_as_percent_of_their_mean_size": 21.1}, "CCSD(T) on a cluster against r²SCAN+rVV10": {"on_each_member's_sign": {"agree": 4, "disagree": 0}, "on_each_pair's_order": {"agree": 6, "disagree": 0}, "mean_difference": 0.0775, "mean_absolute_difference_as_percent_of_the_mean_size": 9.0, "mean_absolute_difference_in_changes_between_members_as_percent_of_their_mean_size": 30.3}, "RPBE against r²SCAN+rVV10": {"on_each_member's_sign": {"agree": 4, "disagree": 0}, "on_each_pair's_order": {"agree": 5, "disagree": 1}, "mean_difference": 0.3, "mean_absolute_difference_as_percent_of_the_mean_size": 29.3, "mean_absolute_difference_in_changes_between_members_as_percent_of_their_mean_size": 67.4}}}, {"quantity": "the largest rise on the whole way from the reactants to the products, any desorption included, in eV", "methods_and_checks": ["Plane-wave PAW DFT on slabs in the DFT code, with no zero-point terms. A learned potential proposed the structures, r²SCAN+rVV10 converged them, and any other method is a single point on those. Where 17 saddles from the same search were set against experiments, mostly for small molecules on silicon and metals, r²SCAN+rVV10's energy from the gas was off by 0.38 eV on average (70% of their mean size), and too low in 16. Against seven measured activation energies of eliminations from silanes, halodisilanes and germanes in the gas, r²SCAN+rVV10 with zero-point terms was off by 0.18 eV on average (8%), and missed our mark on the changes between like reactions (0.28 eV off, or about 100% of their mean size). On those molecules ωB97M-V (7%) and CCSD(T) (5%) met our marks. The highest step of one atom's removal didn't predict the measured activation energies of eight whole etches of Si and SiO₂, and missed our mark. Three of those, all by halogens or their atoms, had a stage for which no path to a stable product was found, and the other five were off by 0.8 eV on average (about 80%). RPBE has no dispersion term, so can put a state that dispersion binds, as it does a large adsorbed molecule, far too high. The methods' agreement is therefore also counted without it. A value “on a cluster” is a hybrid's on the slab, corrected to the named method on a cluster that is cut from it, and so isn't independent of that hybrid's."], "members": [{"member": "HF", "note": "Only a part of the step has a saddle."}, {"member": "H₂O", "note": "Its own record lists a doubt.", "r²SCAN+rVV10": 0.91, "CCSD(T) on a cluster": 1.02, "HSE06-D3(BJ)": 1.12, "rev-vdW-DF2": 1.04, "RPBE": 1.44, "ωB97M-V": 0.97}, {"member": "NH₃", "note": "Its own record lists a doubt. In its adsorbed complex a proton is shared or has passed to a base. It includes the relay's own desorption. In r²SCAN+rVV10 its surface after the step lies 0.33 eV above the lowest product found, so a better way to the gas may need up to that much less.", "r²SCAN+rVV10": 0.88, "CCSD(T) on a cluster": 0.8, "HSE06-D3(BJ)": 0.93, "rev-vdW-DF2": 0.9, "RPBE": 1.1, "ωB97M-V": 0.81}, {"member": "a group of the surface", "note": "Its own record lists a doubt.", "r²SCAN+rVV10": 0.98, "CCSD(T) on a cluster": 1.12, "HSE06-D3(BJ)": 1.16, "rev-vdW-DF2": 1.02, "RPBE": 1.22, "ωB97M-V": 1.02}, {"member": "none", "note": "Its own record lists a doubt.", "r²SCAN+rVV10": 1.38, "CCSD(T) on a cluster": 1.47, "HSE06-D3(BJ)": 1.48, "rev-vdW-DF2": 1.39, "RPBE": 1.53, "ωB97M-V": 1.38}], "agreement": {"margin": 0.03, "all methods but CCSD(T) on a cluster and RPBE": {"on_each_member's_sign": {"agree": 4, "disagree": 0}, "on_each_pair's_order": {"agree": 4, "disagree": 0, "too_close_to_tell": 2}}, "all methods": {"on_each_member's_sign": {"agree": 4, "disagree": 0}, "on_each_pair's_order": {"agree": 4, "disagree": 1, "too_close_to_tell": 1}}, "HSE06-D3(BJ) against r²SCAN+rVV10": {"on_each_member's_sign": {"agree": 4, "disagree": 0}, "on_each_pair's_order": {"agree": 5, "disagree": 0, "too_close_to_tell": 1}, "mean_difference": 0.135, "mean_absolute_difference_as_percent_of_the_mean_size": 13.0, "mean_absolute_difference_in_changes_between_members_as_percent_of_their_mean_size": 35.7}, "rev-vdW-DF2 against r²SCAN+rVV10": {"on_each_member's_sign": {"agree": 4, "disagree": 0}, "on_each_pair's_order": {"agree": 4, "disagree": 0, "too_close_to_tell": 2}, "mean_difference": 0.05, "mean_absolute_difference_as_percent_of_the_mean_size": 4.8, "mean_absolute_difference_in_changes_between_members_as_percent_of_their_mean_size": 24.2}, "ωB97M-V against r²SCAN+rVV10": {"on_each_member's_sign": {"agree": 4, "disagree": 0}, "on_each_pair's_order": {"agree": 5, "disagree": 0, "too_close_to_tell": 1}, "mean_difference": 0.0075, "mean_absolute_difference_as_percent_of_the_mean_size": 4.1, "mean_absolute_difference_in_changes_between_members_as_percent_of_their_mean_size": 27.4}, "CCSD(T) on a cluster against r²SCAN+rVV10": {"on_each_member's_sign": {"agree": 4, "disagree": 0}, "on_each_pair's_order": {"agree": 5, "disagree": 0, "too_close_to_tell": 1}, "mean_difference": 0.065, "mean_absolute_difference_as_percent_of_the_mean_size": 10.1, "mean_absolute_difference_in_changes_between_members_as_percent_of_their_mean_size": 43.3}, "RPBE against r²SCAN+rVV10": {"on_each_member's_sign": {"agree": 4, "disagree": 0}, "on_each_pair's_order": {"agree": 4, "disagree": 1, "too_close_to_tell": 1}, "mean_difference": 0.285, "mean_absolute_difference_as_percent_of_the_mean_size": 27.5, "mean_absolute_difference_in_changes_between_members_as_percent_of_their_mean_size": 73.9}}}, {"quantity": "the saddle's energy from the gas, in eV", "methods_and_checks": ["Plane-wave PAW DFT on slabs in the DFT code, with no zero-point terms. A learned potential proposed the structures, r²SCAN+rVV10 converged them, and any other method is a single point on those. Where 17 saddles from the same search were set against experiments, mostly for small molecules on silicon and metals, r²SCAN+rVV10's energy from the gas was off by 0.38 eV on average (70% of their mean size), and too low in 16. Against seven measured activation energies of eliminations from silanes, halodisilanes and germanes in the gas, r²SCAN+rVV10 with zero-point terms was off by 0.18 eV on average (8%), and missed our mark on the changes between like reactions (0.28 eV off, or about 100% of their mean size). On those molecules ωB97M-V (7%) and CCSD(T) (5%) met our marks. The highest step of one atom's removal didn't predict the measured activation energies of eight whole etches of Si and SiO₂, and missed our mark. Three of those, all by halogens or their atoms, had a stage for which no path to a stable product was found, and the other five were off by 0.8 eV on average (about 80%). RPBE has no dispersion term, so can put a state that dispersion binds, as it does a large adsorbed molecule, far too high. The methods' agreement is therefore also counted without it. A value “on a cluster” is a hybrid's on the slab, corrected to the named method on a cluster that is cut from it, and so isn't independent of that hybrid's."], "members": [{"member": "HF", "note": "Only a part of the step has a saddle."}, {"member": "H₂O", "note": "Its own record lists a doubt.", "r²SCAN+rVV10": -0.5, "CCSD(T) on a cluster": -0.21, "HSE06-D3(BJ)": -0.23, "rev-vdW-DF2": -0.33, "RPBE": 0.59, "ωB97M-V": -0.31}, {"member": "NH₃", "note": "Its own record lists a doubt. In its adsorbed complex a proton is shared or has passed to a base.", "r²SCAN+rVV10": -1.01, "CCSD(T) on a cluster": -0.76, "HSE06-D3(BJ)": -0.83, "rev-vdW-DF2": -0.91, "RPBE": -0.1, "ωB97M-V": -0.85}, {"member": "a group of the surface", "note": "Its own record lists a doubt.", "r²SCAN+rVV10": 0.2, "CCSD(T) on a cluster": 0.44, "HSE06-D3(BJ)": 0.42, "rev-vdW-DF2": 0.29, "RPBE": 0.76, "ωB97M-V": 0.32}, {"member": "none", "note": "Its own record lists a doubt.", "r²SCAN+rVV10": 0.64, "CCSD(T) on a cluster": 0.87, "HSE06-D3(BJ)": 0.78, "rev-vdW-DF2": 0.69, "RPBE": 1.1, "ωB97M-V": 0.76}], "agreement": {"margin": 0.03, "all methods but CCSD(T) on a cluster and RPBE": {"on_each_member's_sign": {"agree": 4, "disagree": 0}, "on_each_pair's_order": {"agree": 6, "disagree": 0}}, "all methods": {"on_each_member's_sign": {"agree": 3, "disagree": 1}, "on_each_pair's_order": {"agree": 6, "disagree": 0}}, "HSE06-D3(BJ) against r²SCAN+rVV10": {"on_each_member's_sign": {"agree": 4, "disagree": 0}, "on_each_pair's_order": {"agree": 6, "disagree": 0}, "mean_difference": 0.203, "mean_absolute_difference_as_percent_of_the_mean_size": 34.5, "mean_absolute_difference_in_changes_between_members_as_percent_of_their_mean_size": 7.6}, "rev-vdW-DF2 against r²SCAN+rVV10": {"on_each_member's_sign": {"agree": 4, "disagree": 0}, "on_each_pair's_order": {"agree": 6, "disagree": 0}, "mean_difference": 0.102, "mean_absolute_difference_as_percent_of_the_mean_size": 17.4, "mean_absolute_difference_in_changes_between_members_as_percent_of_their_mean_size": 6.5}, "ωB97M-V against r²SCAN+rVV10": {"on_each_member's_sign": {"agree": 4, "disagree": 0}, "on_each_pair's_order": {"agree": 6, "disagree": 0}, "mean_difference": 0.148, "mean_absolute_difference_as_percent_of_the_mean_size": 25.1, "mean_absolute_difference_in_changes_between_members_as_percent_of_their_mean_size": 4.4}, "CCSD(T) on a cluster against r²SCAN+rVV10": {"on_each_member's_sign": {"agree": 4, "disagree": 0}, "on_each_pair's_order": {"agree": 6, "disagree": 0}, "mean_difference": 0.253, "mean_absolute_difference_as_percent_of_the_mean_size": 43.0, "mean_absolute_difference_in_changes_between_members_as_percent_of_their_mean_size": 3.4}, "RPBE against r²SCAN+rVV10": {"on_each_member's_sign": {"agree": 3, "disagree": 1}, "on_each_pair's_order": {"agree": 6, "disagree": 0}, "mean_difference": 0.755, "mean_absolute_difference_as_percent_of_the_mean_size": 128.5, "mean_absolute_difference_in_changes_between_members_as_percent_of_their_mean_size": 39.6}}}, {"quantity": "the adsorption energy, in eV", "methods_and_checks": ["Plane-wave PAW DFT on slabs in the DFT code, with no zero-point terms. A learned potential proposed the structures, r²SCAN+rVV10 converged them, and any other method is a single point on those. Where 17 saddles from the same search were set against experiments, mostly for small molecules on silicon and metals, r²SCAN+rVV10's energy from the gas was off by 0.38 eV on average (70% of their mean size), and too low in 16. Against seven measured activation energies of eliminations from silanes, halodisilanes and germanes in the gas, r²SCAN+rVV10 with zero-point terms was off by 0.18 eV on average (8%), and missed our mark on the changes between like reactions (0.28 eV off, or about 100% of their mean size). On those molecules ωB97M-V (7%) and CCSD(T) (5%) met our marks. The highest step of one atom's removal didn't predict the measured activation energies of eight whole etches of Si and SiO₂, and missed our mark. Three of those, all by halogens or their atoms, had a stage for which no path to a stable product was found, and the other five were off by 0.8 eV on average (about 80%). RPBE has no dispersion term, so can put a state that dispersion binds, as it does a large adsorbed molecule, far too high. The methods' agreement is therefore also counted without it. A value “on a cluster” is a hybrid's on the slab, corrected to the named method on a cluster that is cut from it, and so isn't independent of that hybrid's."], "members": [{"member": "HF", "note": "Its own record lists a doubt.", "r²SCAN+rVV10": -1.47, "CCSD(T) on a cluster": -1.24, "HSE06-D3(BJ)": -1.36, "rev-vdW-DF2": -1.37, "RPBE": -0.82, "ωB97M-V": -1.27}, {"member": "H₂O", "note": "Its own record lists a doubt.", "r²SCAN+rVV10": -1.41, "CCSD(T) on a cluster": -1.23, "HSE06-D3(BJ)": -1.35, "rev-vdW-DF2": -1.37, "RPBE": -0.85, "ωB97M-V": -1.28}, {"member": "NH₃", "note": "Its own record lists a doubt. In its adsorbed complex a proton is shared or has passed to a base.", "r²SCAN+rVV10": -1.83, "CCSD(T) on a cluster": -1.55, "HSE06-D3(BJ)": -1.76, "rev-vdW-DF2": -1.81, "RPBE": -1.2, "ωB97M-V": -1.62}, {"member": "a group of the surface", "note": "Its own record lists a doubt.", "r²SCAN+rVV10": -0.78, "CCSD(T) on a cluster": -0.68, "HSE06-D3(BJ)": -0.74, "rev-vdW-DF2": -0.73, "RPBE": -0.46, "ωB97M-V": -0.7}, {"member": "none", "note": "Its own record lists a doubt.", "r²SCAN+rVV10": -0.74, "CCSD(T) on a cluster": -0.6, "HSE06-D3(BJ)": -0.69, "rev-vdW-DF2": -0.7, "RPBE": -0.43}]}, {"quantity": "the reaction energy, in eV", "methods_and_checks": ["Plane-wave PAW DFT on slabs in the DFT code, with no zero-point terms. A learned potential proposed the structures, r²SCAN+rVV10 converged them, and any other method is a single point on those. Where 17 saddles from the same search were set against experiments, mostly for small molecules on silicon and metals, r²SCAN+rVV10's energy from the gas was off by 0.38 eV on average (70% of their mean size), and too low in 16. Against seven measured activation energies of eliminations from silanes, halodisilanes and germanes in the gas, r²SCAN+rVV10 with zero-point terms was off by 0.18 eV on average (8%), and missed our mark on the changes between like reactions (0.28 eV off, or about 100% of their mean size). On those molecules ωB97M-V (7%) and CCSD(T) (5%) met our marks. The highest step of one atom's removal didn't predict the measured activation energies of eight whole etches of Si and SiO₂, and missed our mark. Three of those, all by halogens or their atoms, had a stage for which no path to a stable product was found, and the other five were off by 0.8 eV on average (about 80%). RPBE has no dispersion term, so can put a state that dispersion binds, as it does a large adsorbed molecule, far too high. The methods' agreement is therefore also counted without it. A value “on a cluster” is a hybrid's on the slab, corrected to the named method on a cluster that is cut from it, and so isn't independent of that hybrid's. A relay comes back unchanged, so it can't change this energy. Any differences here only show which forms of the surface and the product each case's search found."], "members": [{"member": "HF", "note": "Its own record lists a doubt. It's to the lowest product found, which is at another bond or site than the path. The path's own is -0.21 eV in r²SCAN+rVV10. ", "r²SCAN+rVV10": -1.66, "CCSD(T) on a cluster": -1.56, "HSE06-D3(BJ)": -1.61, "rev-vdW-DF2": -1.58, "RPBE": -1.48, "ωB97M-V": -1.59}, {"member": "H₂O", "note": "Its own record lists a doubt. It's to the lowest product found, which is at another bond or site than the path. The path's own is -1.13 eV in r²SCAN+rVV10. ", "r²SCAN+rVV10": -1.66, "CCSD(T) on a cluster": -1.56, "HSE06-D3(BJ)": -1.61, "rev-vdW-DF2": -1.58, "RPBE": -1.48, "ωB97M-V": -1.59}, {"member": "NH₃", "note": "Its own record lists a doubt. In its adsorbed complex a proton is shared or has passed to a base. It's to the lowest product found, which is at another bond or site than the path. The path's own is -1.33 eV in r²SCAN+rVV10. ", "r²SCAN+rVV10": -1.66, "CCSD(T) on a cluster": -1.56, "HSE06-D3(BJ)": -1.61, "rev-vdW-DF2": -1.58, "RPBE": -1.48, "ωB97M-V": -1.59}, {"member": "a group of the surface", "note": "Its own record lists a doubt. It's to the lowest product found, which is at another bond or site than the path. The path's own is -1.31 eV in r²SCAN+rVV10. ", "r²SCAN+rVV10": -1.66, "CCSD(T) on a cluster": -1.59, "HSE06-D3(BJ)": -1.61, "rev-vdW-DF2": -1.58, "RPBE": -1.48, "ωB97M-V": -1.59}, {"member": "none", "note": "Its own record lists a doubt. It's to the lowest product found, which is at another bond or site than the path. The path's own is -0.21 eV in r²SCAN+rVV10. ", "r²SCAN+rVV10": -1.66, "CCSD(T) on a cluster": -1.56, "HSE06-D3(BJ)": -1.61, "rev-vdW-DF2": -1.58, "RPBE": -1.48, "ωB97M-V": -1.59}], "agreement": {"margin": 0.03, "all methods but CCSD(T) on a cluster and RPBE": {"on_each_member's_sign": {"agree": 5, "disagree": 0}, "on_each_pair's_order": {"agree": 0, "disagree": 0, "too_close_to_tell": 10}}, "all methods": {"on_each_member's_sign": {"agree": 5, "disagree": 0}, "on_each_pair's_order": {"agree": 0, "disagree": 0, "too_close_to_tell": 10}}, "HSE06-D3(BJ) against r²SCAN+rVV10": {"on_each_member's_sign": {"agree": 5, "disagree": 0}, "on_each_pair's_order": {"agree": 0, "disagree": 0, "too_close_to_tell": 10}, "mean_difference": 0.05, "mean_absolute_difference_as_percent_of_the_mean_size": 3.0, "mean_absolute_difference_in_changes_between_members_as_percent_of_their_mean_size": null}, "rev-vdW-DF2 against r²SCAN+rVV10": {"on_each_member's_sign": {"agree": 5, "disagree": 0}, "on_each_pair's_order": {"agree": 0, "disagree": 0, "too_close_to_tell": 10}, "mean_difference": 0.08, "mean_absolute_difference_as_percent_of_the_mean_size": 4.8, "mean_absolute_difference_in_changes_between_members_as_percent_of_their_mean_size": null}, "ωB97M-V against r²SCAN+rVV10": {"on_each_member's_sign": {"agree": 5, "disagree": 0}, "on_each_pair's_order": {"agree": 0, "disagree": 0, "too_close_to_tell": 10}, "mean_difference": 0.07, "mean_absolute_difference_as_percent_of_the_mean_size": 4.2, "mean_absolute_difference_in_changes_between_members_as_percent_of_their_mean_size": null}, "CCSD(T) on a cluster against r²SCAN+rVV10": {"on_each_member's_sign": {"agree": 5, "disagree": 0}, "on_each_pair's_order": {"agree": 0, "disagree": 0, "too_close_to_tell": 10}, "mean_difference": 0.094, "mean_absolute_difference_as_percent_of_the_mean_size": 5.7, "mean_absolute_difference_in_changes_between_members_as_percent_of_their_mean_size": null}, "RPBE against r²SCAN+rVV10": {"on_each_member's_sign": {"agree": 5, "disagree": 0}, "on_each_pair's_order": {"agree": 0, "disagree": 0, "too_close_to_tell": 10}, "mean_difference": 0.18, "mean_absolute_difference_as_percent_of_the_mean_size": 10.8, "mean_absolute_difference_in_changes_between_members_as_percent_of_their_mean_size": null}}}]}